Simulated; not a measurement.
{"property": "capture of carriers at a defect's level", "host": "α-quartz SiO₂", "formula": "SiO2", "space_group": "P3_221", "defect": "C on a site of O next to Mg on a site of Si", "symbol": "C_O–Mg_Si", "level": "(-2/-3)", "series": ["Capture at the levels of C_O–Mg_Si in α-quartz SiO₂", "Capture at the (-2/-3) level of C_O in α-quartz SiO₂, alone and with a neighbouring defect", "Capture at the (-2/-3) level of Mg_Si in α-quartz SiO₂, alone and with a neighbouring defect"], "method": "Every value is calculated by DFT, and not measured, in our plane-wave PAW DFT code. Each is under its method's name: the screened hybrid HSE06; DD-r²SCAN, which is r²SCAN with a share of 1/ε∞ = 0.417 of unscreened exact exchange; the middle-range hybrid HISS; or plain r²SCAN, whose gap is too narrow. The cell has 144 sites, on r²SCAN's lattice, with one mean-value k-point and smooth cutoffs centred on 510 eV (HSE06 and HISS) and 540 eV (DD-r²SCAN and r²SCAN). Each charge's start came from a search of many sites, shapes and spins in r²SCAN and HSE06, on an earlier build. HSE06 relaxed those starts. To find two states that a downhill path joins, one charge's structure is then given the other charge and relaxed. Each method relaxed both states at those spins, and followed each along the line through the minima, with closed shells kept unpolarised. Lower electronic states were searched for at both minima's structures, and not at the other points. The points take a looser SCF tolerance than the default, which moved a test's energy by under 0.2 meV. Where the carrier leaves its orbital on the defect, the difference of the two curves is extended as a straight line. Levels have Kumagai and Oba's correction (Phys. Rev. B 89, 195205), and count from that method's own band edges. The ions beyond the cell are added, as a second vibration that a point charge displaces, to the relaxation energies, Huang–Rhys factors, light, barriers and cross-sections. Cross-sections follow Alkauskas, Yan and Van de Walle (Phys. Rev. B 90, 075202), on each method's anharmonic curves. All take HSE06's electron–phonon coupling with the bands within 26 meV of the edge, uncorrected for the cell's charge, and a point charge's Sommerfeld factor at HSE06's harmonic mean mass. That analysis is by our own code. There is no spin–orbit coupling, dispersion term, vibrational entropy or narrowing of the gap by vibrations.", "lab_check": {"result": "This kind missed most of the marks that were set before it was compared with measurements. Only its levels passed. The figures are HSE06's, mostly for Si, Ge and GaN, and no gate oxide or silicon nitride was checked.", "levels": "Passed in HSE06 and DD-r²SCAN, and missed in the other two. 55 of 57 were found, and missed by 0.13 eV on average (10% of the gap), and by up to 0.67. DD-r²SCAN's missed by 0.13, HISS's by 0.18 and r²SCAN's by 0.28. Differences within a host missed by 0.14 eV, which is 90% of their mean size, though those over 0.2 eV had the right sign in 93% of pairs. The only three in oxides (Ga₂O₃ and ZnO) were all about 0.4 eV too shallow (34 to 71% of their depth). HSE06's gaps of GaN and AlN are 8% too narrow, and the other hybrids' 5 to 16% too wide. Oxides' gaps may be further off.", "relaxation_energies": "Missed. 20 were too large by 0.17 eV on average (53% of the measured mean), as an offset and not a factor, and the other hybrids' were larger still. In GaN about 0.07 eV of that comes from how the measured ones are defined. Changes within a host were good to 28%, and those over 0.1 eV had the right sign in 96% of pairs. Ten phonon energies were 37% too low, largely as they leave out the ions beyond the cell.", "light": "Missed. All 16 energies were too low, by 0.45 eV on average (17%; DD-r²SCAN's missed by 12% and HISS's by 11%) and by up to 1.3 in ZnO, though changes over 0.2 eV within a host all had the right sign. Ten widths in GaN were within 11% on average, but their order was unreliable.", "cross_sections": "Missed badly. 30 of 44 got a value. The 16 that release under three times their relaxation energy were off by a median factor of 10, and by up to 10⁵. The other 14 were off by a median factor of about 6,000, and by up to 10¹⁰ or more, nearly all too low, as were all 7 at attractive centres.", "barriers": "Missed. The cross-sections' own had a value for only 11, which missed by 0.02 eV on average, or as much as their size. Of the 16 classical barriers on the curves, 8 were under 0.1 eV, and the rest were 0.12 to 2.3 eV. So a high barrier or a small cross-section here doesn't show that the real capture is slow."}, "known_error": "A random sample, of 69 levels of 25 defects, was repeated in HSE06 in a cell about twice as large, at one k-point. In gaps over 2 eV the levels moved by 0.3% of the gap on average, the relaxation energies by 1.5% of their mean and the barriers by 5% of theirs. In narrower gaps those were 1.3%, 7% and 27%, the last mostly in a few cases. Cross-sections typically moved under twofold, but at worst by over 10⁵ (in Ge). By the later, fuller set of those repeats, about one in nine distances between the minima, and one in seven Huang–Rhys factors, moved by 10% or more. Searching 26 crossings in all coordinates changed their barriers by about 20% of their mean, and lowered 5 by over 0.1 eV. In a small cell, VASP's HSE06 repeated 172 sums of the two relaxation energies to 0.3% of their mean in the wider gaps, and to 0.5% in the narrower. In one more it ended in another electronic state, and was 55% higher. A barrier that rests on an extended curve is rough. Searching 61 defects again, with three times the random moves, found a lower state at 7 of their 183 stable charges (4%).", "definitions": "Q is the mass-weighted distance along the straight line from the higher charge's minimum (x = 0) to the lower's (x = 1). A charge's relaxation energy is its energy at the other's structure above its own minimum. Its phonon energy is from the cell's curvature along Q about that minimum, and its Huang–Rhys factor counts the phonons in its relaxation. A barrier on the curves is the least classical energy at which the two states meet, with the carrier at its band's edge. Tunnelling or a crossing off the line can make a real activation energy far lower, and a repulsive centre's field adds to it. Marcus's is (released − λ)²/4λ, for the mean relaxation energy λ, where the two are within twofold. A capture is inverted if it releases more than the final charge's relaxation energy. Light's energies are vertical ones, between the level and that band's edge. They're given where they lie in the gap and both charges keep the carrier on the defect, and don't show that it glows. A width is at half height, for a Gaussian. It takes one vibration along the line for all those in the cell, and so is narrower than they would give wherever soft and stiff ones both take part. A cross-section is for direct capture by many phonons alone, into one final structure, and is the coefficient over √(3kT/m), with the density-of-states mass. It leaves out capture through excited or hydrogen-like states, other vibrations, Auger capture and light, so a real one can be far larger. The carrier is taken to be in its band, though many oxides trap holes by themselves. A host's atom between the sites, with an empty site beside it, has sometimes just swung aside by about 1 Å, with its bonds whole. A small v is a vacancy.", "notes_with_values_in_HSE06_unless_they_name_another_method": ["Some of these results are doubtful; see the notes after them."], "band_gap_eV": {"HSE06": 7.82, "DD-r²SCAN": 10.58, "HISS": 8.97, "r²SCAN": 6.61}, "level_above_valence_band_eV": {"HSE06": 6.42, "DD-r²SCAN": 8.51, "HISS": 7.37, "r²SCAN": 5.49}, "distance_between_the_minima_u½Å": {"HSE06": 7.87, "DD-r²SCAN": 8.15, "HISS": 8.04, "r²SCAN": 7.8}, "longest_move_of_an_atom_Å": {"HSE06": 1.28, "DD-r²SCAN": 1.31, "HISS": 1.29, "r²SCAN": 1.27}, "part_of_each_relaxation_energy_from_ions_beyond_the_cell_eV": 0.33, "states": [{"charge": -2, "net_spin_μB": 2, "structure_in_HSE06": "One Mg lies 0.39 Å from a 4-fold site of Si, with 3 O at 1.88 to 1.90 Å and 1 C at 2.09 Å. One C lies 0.33 Å from a 2-fold site of O, with 1 Si at 1.77 Å and 1 Mg at 2.09 Å. Those two atoms are 2.09 Å apart.", "relaxation_energy_eV": {"HSE06": 2.39, "DD-r²SCAN": 2.78, "HISS": 2.69, "r²SCAN": 2.04}, "phonon_energy_meV": {"HSE06": 80, "DD-r²SCAN": 81, "HISS": 80, "r²SCAN": 79}, "Huang_Rhys_factor": {"HSE06": 29.0, "DD-r²SCAN": 33.0, "HISS": 32.0, "r²SCAN": 24.0}}, {"charge": -3, "net_spin_μB": 1, "structure_in_HSE06": "One Si lies between the sites, with 3 O at 1.62 to 1.64 Å and 1 C at 1.80 Å. One Mg lies 0.31 Å from a 4-fold site of Si, with 3 O at 1.88 to 1.90 Å and 1 C at 2.14 Å. One C lies 0.52 Å from a 2-fold site of O, with 2 Si at 1.76 to 1.80 Å and 1 Mg at 2.14 Å. A 4-fold site of Si is empty, 1.30 Å from the Si, 4.51 Å from the Mg and 3.10 Å from the C.", "relaxation_energy_eV": {"HSE06": 2.74, "DD-r²SCAN": 2.75, "HISS": 2.81, "r²SCAN": 2.63}, "phonon_energy_meV": {"HSE06": 69, "DD-r²SCAN": 71, "HISS": 71, "r²SCAN": 69}, "Huang_Rhys_factor": {"HSE06": 37.0, "DD-r²SCAN": 37.0, "HISS": 38.0, "r²SCAN": 36.0}}], "electron_capture": {"reaction": "C_O–Mg_Si(-2) + e⁻ → C_O–Mg_Si(-3)", "centre": "repulsive", "energy_released_eV": {"HSE06": 1.4, "DD-r²SCAN": 2.07, "HISS": 1.61, "r²SCAN": 1.11}, "Marcus's_barrier_eV": {"HSE06": 0.13, "DD-r²SCAN": 0.04, "HISS": 0.12, "r²SCAN": 0.16}, "absorbed_light_that_frees_the_carrier_eV": {"HSE06": 3.8, "DD-r²SCAN": 4.85, "HISS": 4.3, "r²SCAN": 3.15}, "doubts_on_the_cross_section": "A point charge overstates the repulsion of so heavy or weakly screened a carrier.", "direct_multiphonon_cross_section_at_300_K_cm²": {"HSE06": "under 1e-24", "DD-r²SCAN": "under 1e-24", "HISS": "under 1e-24", "r²SCAN": "under 1e-24"}, "in_HSE06": {"coupling_eV_per_u½Å": 0.0048, "coupling_taken_at": "C_O–Mg_Si(-3)", "Sommerfeld_factor_at_300_K": 1.3e-08}}, "hole_capture": {"reaction": "C_O–Mg_Si(-3) + h⁺ → C_O–Mg_Si(-2)", "centre": "attractive", "energy_released_eV": {"HSE06": 6.42, "DD-r²SCAN": 8.51, "HISS": 7.37, "r²SCAN": 5.49}, "barrier_rests_on_an_extended_curve_in": "DD-r²SCAN and HISS", "barrier_on_the_curves_eV": {"HSE06": "over 2.5", "DD-r²SCAN": "over 2.5", "HISS": "over 2.5", "r²SCAN": "over 2.5"}, "Marcus's_barrier_eV": {"HSE06": 1.45, "DD-r²SCAN": "over 2.5", "HISS": 1.93, "r²SCAN": 1.06}, "emitted_light_eV": {"HSE06": 4.03, "DD-r²SCAN": 5.73, "HISS": 4.67, "r²SCAN": 3.45}, "its_width_at_0_K_eV": {"HSE06": 0.51, "DD-r²SCAN": 0.55, "HISS": 0.55, "r²SCAN": 0.5}, "doubts_on_the_cross_section": "An attractive centre often captures much faster through its hydrogen-like states.", "direct_multiphonon_cross_section_at_300_K_cm²": {"HSE06": "under 1e-24", "DD-r²SCAN": "under 1e-24", "HISS": "under 1e-24", "r²SCAN": "under 1e-24"}, "in_HSE06": {"coupling_eV_per_u½Å": 0.0015, "coupling_taken_at": "C_O–Mg_Si(-2)", "Sommerfeld_factor_at_300_K": 190.0}}, "agreement_between_methods": {"the_level_lies": {"in the gap's upper half": "HSE06, DD-r²SCAN, HISS and r²SCAN"}, "the_lower_barrier_on_the_curves_is": {"the electron's": "HSE06, DD-r²SCAN, HISS and r²SCAN"}, "the_electron's_capture_is": {"not inverted": "HSE06, DD-r²SCAN, HISS and r²SCAN"}, "the_hole's_capture_is": {"inverted": "HSE06, DD-r²SCAN, HISS and r²SCAN"}, "range_of_λ_among_the_hybrids_as_percent_of_its_mean": 7}, "atoms_in_HSE06": {"orbital_that_takes_the_carrier": "By Löwdin's projections at x = 0.5 and one k-point, which can make like atoms differ, it has 71% on C1 (mostly p), 6% on Si2 (mostly p) and 6% on Si1 (mostly p), and 0% on the half of the atoms that is furthest from the defect.", "bonds_and_near_distances_that_change_most_Å_from_-2_to_-3": ["Si2–C1 3.276 → 1.796", "Si2–O5 1.628 → 3.102", "Si3–O5 1.602 → 1.529", "O6–Si3 1.609 → 1.666", "Si3–O7 1.613 → 1.669", "Mg1–C1 2.085 → 2.136"], "columns": "atom | place at x = 0, in Å from the defect's middle | move to x = 1, in Å | moments at x = 0 and 1, in μB | Bader charges likewise", "nearest_atoms": ["Mg1 | 0.07 0.69 0.78 | 0.06 -0.07 -0.06 | 0.09 0.03 | 1.73 1.73", "Si1 | 1.06 -1.99 -1.24 | -0.08 0.04 0.00 | 0.25 0.10 | 3.20 3.22", "O1 | -0.64 2.31 0.13 | 0.17 0.02 0.00 | 0.00 0.00 | -1.66 -1.66", "O2 | 1.89 0.82 1.26 | 0.04 -0.07 -0.04 | 0.01 0.00 | -1.66 -1.66", "O3 | -0.88 -0.12 2.20 | -0.03 -0.04 -0.10 | 0.01 0.01 | -1.66 -1.66", "O4 | -2.41 1.30 -1.75 | 0.21 -0.14 0.14 | 0.01 0.00 | -1.68 -1.68", "Si2 | -2.41 0.18 -2.89 | 0.88 -0.43 0.82 | 0.02 0.09 | 3.35 3.24", "O5 | -3.44 0.64 -4.06 | 0.13 0.15 -0.32 | 0.00 0.00 | -1.68 -1.61", "O6 | -4.71 -0.82 -5.88 | -0.13 0.01 -0.04 | 0.00 0.00 | -1.68 -1.68", "Si3 | -4.85 0.32 -4.76 | 0.12 0.08 -0.04 | 0.00 0.00 | 3.35 3.30", "O7 | -5.88 -0.19 -3.63 | 0.10 0.06 0.01 | 0.00 0.00 | -1.68 -1.68"]}, "curves_in_HSE06": {"columns": "x | Q in u½Å | the cell's energy in eV above its own minimum, of C_O–Mg_Si(-2) | of C_O–Mg_Si(-3). Brackets mark a point that the curve leaves out, as one charge's electrons are changing their state there or before it, and a dash one that wasn't obtained.", "points": ["-0.20 | -1.59 | 2.657 | 5.434", "-0.16 | -1.25 | 1.446 | 4.165", "-0.11 | -0.88 | 0.629 | 3.272", "-0.08 | -0.59 | 0.258 | 2.832", "0.00 | 0.00 | 0.000 | 2.408", "0.10 | 0.79 | 0.282 | 2.410", "0.20 | 1.57 | 0.871 | 2.639", "0.30 | 2.36 | 1.504 | 2.830", "0.40 | 3.15 | 2.020 | 2.837", "0.50 | 3.94 | 2.322 | 2.598", "0.60 | 4.72 | 2.382 | 2.126", "0.70 | 5.51 | 2.245 | 1.493", "0.80 | 6.30 | 2.031 | 0.815", "0.90 | 7.08 | 1.909 | 0.249", "1.00 | 7.87 | 2.061 | 0.000", "1.08 | 8.49 | 2.549 | 0.224", "1.13 | 8.87 | 3.093 | 0.633", "1.18 | 9.28 | 4.036 | 1.443", "1.23 | 9.68 | 5.348 | 2.654"]}, "host_crystal": {"primitive_cell_Å": ["4.9192 0.0000 0.0000", "-2.4596 4.2602 0.0000", "0.0000 0.0000 5.4160"], "supercell_matrix": [[-2, 1, 0], [-2, -3, 0], [2, 1, 2]], "nearest_image_Å": 13, "means_over_directions_in_r²SCAN": {"optical_permittivity": 2.4, "static_permittivity": 4.5, "mean_longitudinal_optical_phonon_meV": 124}, "masses_of_one_band_and_valley_in_HSE06": {"electron": {"density_of_states": 0.49, "harmonic_mean": 0.49}, "hole": {"density_of_states": 4.2, "harmonic_mean": 3.0}}}, "notes_on_the_results": {"notes_with_values_in_HSE06_unless_they_name_another_method": ["In the search for starts this pair at -2 and -3 lay above its separated parts at every Fermi level, so there it isn't bound, and would last only while they can't move.", "In HSE06, DD-r²SCAN, HISS and r²SCAN the charge correction of C_O–Mg_Si(-3) is large or fits poorly, so the level is less sure.", "In HSE06 the carrier moves to other atoms on the way to the valence band, and the curves follow it. Its first orbital might give a lower barrier.", "In HSE06, DD-r²SCAN, HISS and r²SCAN a curve has a hump between the minima, so the straight line is a poor path, and its barriers, phonon energies and cross-sections may be far off.", "In r²SCAN the bound on the hole's barrier holds only on this straight line. Two parabolas with the mean relaxation energy would cross at under half that height, so a bent path may be far lower.", "A level that involves a strongly relaxed state can depend on the cell. "]}, "run_times": ["HSE06 relaxation and search for lower electronic states in our DFT code, 3 runs (144 atoms): 20 to 38 s each on one H100.", "HSE06 in our DFT code: both charges' relaxations, the points of both curves, and the searches for lower electronic states (144 atoms): 244 s on one H100.", "HSE06 relaxation of the perfect supercell, and band edges in the primitive cell, in our DFT code (144 atoms): 15 s on one H200.", "HSE06 electron–phonon couplings with the band edges in our DFT code (144 atoms): 130 s on one H100.", "DD-r²SCAN in our DFT code: both charges' relaxations, the points of both curves, and the searches for lower electronic states (144 atoms): 434 s on one H100.", "DD-r²SCAN relaxation of the perfect supercell, and band edges in the primitive cell, in our DFT code (144 atoms): 14 s on one H200.", "HISS in our DFT code: both charges' relaxations, the points of both curves, and the searches for lower electronic states (144 atoms): 301 s on one H100.", "HISS relaxation of the perfect supercell, and band edges in the primitive cell, in our DFT code (144 atoms): 24 s on one H200.", "r²SCAN in our DFT code: both charges' relaxations, the points of both curves, and the searches for lower electronic states (144 atoms): 1,047 s on 32 vCPUs (Intel Xeon 6975P-C).", "r²SCAN relaxation of the perfect supercell, and band edges in the primitive cell, in our DFT code (144 atoms): 10 s on 32 vCPUs (AMD EPYC)."]}